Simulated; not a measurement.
{"formula": "NbCo3", "space_group": "Pm-3m", "property": "electric field gradients and quadrupole couplings", "method": {"name": "r²SCAN", "program": "dft", "known_error": "In our tests on 74 crystals, none a known magnet or with a U, 83 quadrupole couplings lay typically 10% from the measured ones, but small ones can be far off, and in four salts with nearly degenerate d orbitals Fe's Mössbauer splittings were mostly 1.6 to 3 times too large."}, "notes": ["The gradients are for atoms at rest. Vzz is the tensor's principal value of largest size. A coupling is the size of eQVzz/h, for the isotope's tabulated quadrupole moment Q (Stone, IAEA, INDC(NDS)-0833, 2021).", "The gradients are those of the magnetic state, whose order, uneven filling of the orbitals or slight distortion can give a site a gradient or an asymmetry that the structure's symmetry forbids. Where it makes a site's atoms differ, the largest is given. An NQR line leaves out the hyperfine field of that order, which would split it.", "The remaining notes are on the crystal's structure and ground state.", "r²SCAN puts the magnetic metals Cr, Fe and Co too low in energy beside many of their compounds, so one that has been made can seem unstable, most of all where that element is among its competing phases.", "r²SCAN can give a metal moments that are too large, or that the real one lacks, and can choose the wrong order."], "values": {"sites": {"Nb": {"Vzz_1e21_V_per_m2": 0.0}, "Co": {"Vzz_1e21_V_per_m2": -1.96, "asymmetry": 0.0, "Vzz_axis": "along ⟨100⟩", "isotope": "59Co", "quadrupole_coupling_size_MHz": 20.0, "highest_NQR_line_MHz": 4.28}}}, "structure": {"cell": {"a": 3.622}, "sites": [["Nb", "1a", 0, 0, 0], ["Co", "3c", 0, 0.5, 0.5]], "relaxed_in": "r²SCAN", "starting_structure": "a calculated one from the Materials Project"}, "ground_state": {"method": "r²SCAN", "program": "dft", "energy_above_hull_meV_per_atom": 61, "magnetic_order": "ferromagnetic"}, "notes_on_the_results": {"notes": ["Among the atoms of Co, Vzz lies along 3 different directions.", "By Löwdin's projections, Co's d orbitals hold 7.87 electrons, and dxy + dx²−y² − (dxz + dyz)/2 − dz² is −0.03, with z along the axis of Vzz. These counts move charge from anions to cations, so they compare only between sites with like neighbours, and to about 0.03 electron. A positive imbalance makes Vzz more positive, but uneven p orbitals, which aren't counted, often outweigh it.", "The remaining notes are on the crystal's structure and ground state.", "Another structure of this formula, one from the Materials Project in space group P6_3mc, lies 32 meV per atom below the crystal."]}, "run_times": {"this_property": ["r²SCAN single point with electric field gradients (4 atoms, 21,296 k-points, spin-polarised): 40 s on 16 vCPUs (Intel Xeon).", "r²SCAN single point with electric field gradients (4 atoms, 8,788 k-points, spin-polarised): 66 s on 4 vCPUs (Intel Xeon).", "r²SCAN single point (4 atoms, 5,488 k-points, spin-polarised): 64 s on 4 vCPUs (Intel Xeon).", "Together these used 19 vCPU-minutes."]}}